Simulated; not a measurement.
{"formula": "NaTbSiS4", "space_group": "P2_1/m", "property": "band gap", "method": {"name": "HSE06, without phonons or spin–orbit coupling", "program": "our DFT code", "known_error": "In our tests on six semiconductors with 4f electrons in the core, HSE06's gap was narrower than the measured one, mostly an edge of absorption, by 0.35 eV on average and by up to 0.6."}, "notes": ["HSE06's band edges were sought on its k-mesh, at points where the ground state's bands lie at or near their edges, and where its own levels pointed to a narrower gap. So a place that symmetry doesn't fix is usually taken from those bands, and is only rough.", "Real 4f levels can lie within the gap, and absorb light below it.", "Coordinates of k are in the reciprocal axes of the conventional cell.", "The remaining notes are on the crystal's structure and ground state.", "Tb is calculated as trivalent, with its 4f electrons held in the core, so their moment and levels are left out. Its PAW file is pslibrary's, regenerated with an added f projector that was set by agreement with VASP."], "values": {"band_gap_eV": 3.34, "gap_type": "indirect", "valence_top_at": "Γ", "conduction_bottom_at": "zone-boundary point k = (0.5, 0, 0)", "least_direct_gap_eV": 3.56, "least_direct_gap_at": "near k = (0.45, 0, −0.25)"}, "structure": {"cell": {"a": 6.384, "b": 6.552, "c": 7.864, "beta": 106.02}, "sites": [["Na", "2e", 0.2439, 0.25, 0.4364], ["Tb", "2e", 0.2756, 0.25, 0.9453], ["Si", "2e", 0.7347, 0.25, 0.8118], ["S", "2e", 0.9178, 0.25, 0.081], ["S", "2e", 0.936, 0.25, 0.6433], ["S", "4f", 0.488, 0.5008, 0.233]], "relaxed_in": "r²SCAN", "starting_structure": "a calculated one from the Alexandria database"}, "ground_state": {"method": "r²SCAN", "program": "our DFT code", "energy_above_hull_meV_per_atom": 0, "band_gap_eV": 2.78, "magnetic_order_without_4f_moments": "none"}, "run_times": {"this_property": ["Our DFT code, HSE06 single point with band energies (14 atoms, 30 k-points, bands at 4 k-points): 2.2 min on 16 vCPUs (Intel Xeon)."]}}